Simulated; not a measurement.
{"subject": "A step of wet etching: the Mo–N bond of MoO₂(OH)–NHMoO₂OH, attacked in water by water, with 3 further water molecules", "context": "The cluster is a free molecule that stands for one site of the oxidised surface of a nitride of Mo, with no lattice to hold it. A metal starts with at most four neighbours here, fewer than it has in many solids, and so may react far more easily than its film. Its levels include its uptake of water, which is taken to be fast, so they aren't like for like with a nonmetal's. It can take up only the case's own few waters, which it shares with any second metal, so it may still have too few. The etchant is met in rinses and every aqueous bath. Clusters and etchants are crossed systematically, so this needn't be a workable etch, and one step's rate isn't a film's etch rate.", "cluster_smiles": "[O]=[Mo](=[O])([OH])[NH:2][Mo:1](=[O])(=[O])[OH]", "etchant_smiles": "[OH2:3]", "numbered_atoms": "1 is the centre, 2 leaves it, and 3 or an atom like it attacks. Protons on N, O, S and halogens are free to move, so the names are of the starting forms.", "total_charge": 0, "method": {"search": "A learned potential (OrbMol-v2), with a correction for the solvent that we fitted to DFT, searched at random for the complexes, intermediates and saddles, with protons passing directly or by way of the other molecules. It kept only paths on which the named etchant breaks the named bond, though a water may bind the centre too, and which leave the cluster's other bonds whole. So an attack by another of the molecules, on another bond or on a capping group may be faster. It also left out structures with a further bridge to a metal, which can be much lower. Most of that search ran on a quicker network that we taught to copy the potential, which then refined the lowest. A second search tried more of the waters on each metal, and other ways of sharing them and their protons, at the minima and saddles of the likelier paths, and a third did so again at those that then seemed to decide the barrier. DFT converged those that seemed clearly lower, and ωB97M-V chose among them. B3LYP-D4 binds each of a metal's ligands about 10 kJ/mol more weakly than ωB97M-V. That, and its liking for H₃O⁺, were then allowed for in choosing those forms, the paths and the side wells. All structures are closed shells, so no path by way of radicals, or of the solid's own electrons and holes, was searched.", "structures_and_vibrations": "B3LYP-D4 in PySCF, in a C-PCM continuum of water with SMD's radii (but at least 2 Å for metals), then converged the lowest candidates, followed each saddle downhill to both its ends by relaxations in short steps, and gave the vibrations, by differences of its forces. Its basis is def2-SVP on H to F, and def2-TZVP on heavier atoms without the main groups' f functions, with diffuse functions on N, chalcogens and halogens. Every structure, vibration and energy here is from DFT or beyond. ", "energies": "Final energies are single points by PySCF, in the def2-TZVPD basis with density fitting, in SMD's continuum of water at 25 °C, with SMD18's radii for Br and I and at least 2 Å for each metal. Elements past Kr have def2's scalar-relativistic core potentials, and there is no other relativity, no spin–orbit coupling and no counterpoise correction. The second continuum is C-PCM, with 1.2 times the van der Waals radii (1.32 Å for H, and at least 2.4 Å for metals) and no surface tensions. The values in a vacuum are on the same structures. There most ions with two or more negative charges don't bind their last electrons, which only the basis holds in. CCSD(T) is a composite estimate of its basis limit in a vacuum, with ωB97M-V's solvation energy added: Hartree–Fock in quadruple zeta, MP2's correlation extrapolated from triple and quadruple zeta (both by PySCF), and Psi4's DLPNO-CCSD(T) less its local MP2 in triple zeta, with its normal cut-offs, but for a tight one on pairs and looser ones on triples. The bases are jun-cc-pV(n+d)Z for H, B to F and Al to Cl, cc-pwCVnZ for the d block, and aug-cc-pwCVnZ less its highest diffuse shell for the heavier p block, with core potentials from Cu on. The d block's outer cores and the heavier p block's d shells are correlated, and other cores are frozen. On 14 small reactions of ours, the local approximation was 0.014 eV (0.6% of their mean size) from canonical CCSD(T) on average, and at most 0.04 eV (3%), and bound every complex a little too weakly.", "charges_and_bond_orders": "Charges, Wiberg's bond orders (both in intrinsic atomic orbitals) and frontier levels are ωB97M-V's in SMD. Atoms are numbered by their lines in that point's own structure, and angles are in degrees.", "free_energies": "A free energy adds to each method's energy the zero-point and thermal terms of a rigid rotor and harmonic oscillator, with Grimme's free-rotor entropy for soft modes, at 1 mol/L. Each state is the lowest arrangement that was found for it, with no symmetry number or entropy of conformers, so values are for one bond. Changes of conformer and of hydrogen bonds, the moves of protons away from an intermediate's centre or within the reactants' and products' complexes, and a metal's uptake of water are all taken to be fast.", "barriers_and_rates": "The barrier is the largest rise in free energy along the path, from the separate reactants, their complex, or any intermediate that is reached before that rise's top. B3LYP-D4, with estimated thermal terms, judges which minima off the path are so reached. But where such a minimum seemed deep enough to raise the barrier, and its way in lay within about 30 kJ/mol of that top, ωB97M-V at 25 °C settles it for all methods. Every method's barrier is along the path that is lowest by ωB97M-V, which needn't be its own lowest. Rates are Eyring's, with no tunnelling or recrossing. The continuum is that of pure water at 25 °C at every temperature, which is a rough stand-in for a hot or concentrated bath, and its own entropy is counted in the energy. Bringing molecules together costs a gas's entropy here, so a barrier from the separate reactants probably grows too fast with temperature, by roughly 15 kJ/mol in 100 K, and these rates give no reliable activation energy."}, "known_errors": "These calculations missed their check against measurements, in every method. On 31 measured rates of molecules in water, ωB97M-V's barriers are 13 kJ/mol (17%) off on average, which is over a hundredfold in rate. It orders 49 of 53 clearly different pairs of molecules' rates rightly, but its differences are about as far off as the measured ones are large. Against 19 etch rates of Si, Ge and their compounds, each taken as one site's barrier, it's 27 kJ/mol (30%) off, and orders only 16 of 21 clear pairs rightly, so it doesn't predict selectivities. Its 22 activation energies are 30 kJ/mol (51%) too low on average. No molecule tested an oxidation, fluoride's attack on Si, or any bond of Si or Ge but Si–O, and nothing tested HfO₂, ZrO₂, a low-k film or any III–V compound but AlN. For metals, ωB97M-V's barriers are 15 kJ/mol (29%) too low on average for eight exchanges on dissolved Al and Ga. Against nine etch rates of metals' oxides they are 44 (54%) too low, and order only 8 of 14 clear pairs rightly. In our own tests, three new searches in place of the one, with an earlier and less thorough way of following them up, moved 102 barriers by 4 kJ/mol (6%) on average, 13 of them by over 10, and by at most 26. Converging and vibrating the structures again in a triple-zeta basis on every atom moved 21 smaller cases' barriers by 1.2 kJ/mol (1.4%) on average, and by at most 4. The forces leave out the grid's response. Adding it, on a finer grid, moved 34 structures' free energies by 0.3 kJ/mol on average (0.4% of a typical barrier), and by at most 3.", "separate_reactants": {"about": "The zero of every level is the cluster alone at 1 mol/L, and the etchant together with its waters at 13.8 mol/L, which is pure water's 55.3 shared among such clusters, each in the continuum. Its metal has taken up no more water there, so the other levels include any that it then binds.", "cluster": {"centre": "Mo6", "centre's_charge": 1.9, "centre's_neighbours": [{"atoms": "Mo6–N5", "group": "NH(Mo), which leaves", "length_ang": 1.949, "bond_order": 0.83, "charge": -0.98, "hydrogen_bonds_accepted": 0}, {"atoms": "Mo6–O7", "group": "O", "length_ang": 1.699, "bond_order": 1.72, "charge": -0.62, "hydrogen_bonds_accepted": 0, "angle_from_the_leaving_atom": 108}, {"atoms": "Mo6–O8", "group": "O", "length_ang": 1.699, "bond_order": 1.72, "charge": -0.62, "hydrogen_bonds_accepted": 0, "angle_from_the_leaving_atom": 108}, {"atoms": "Mo6–O9", "group": "OH", "length_ang": 1.877, "bond_order": 0.84, "charge": -0.78, "hydrogen_bonds_accepted": 0, "angle_from_the_leaving_atom": 111}], "highest_filled_eV": -10.605, "lowest_empty_eV": -0.742}, "etchant_with_its_waters": {"molecules": "4 H₂O", "highest_filled_eV": -11.552}}, "mechanism": "hydrolysis, in which the metal's uptake of water isn't counted as a step of its own", "lowest_path_found": [{"point": "the reactants' complex", "molecules": "Mo₂H₇NO₈ + 2 H₂O", "free_energy_at_25_C_kJ_per_mol": {"ωB97M-V": -22.6, "PBE0-D3(BJ)": -13.2, "r²SCAN-D4": -28.0, "LC-ωPBE-D3(BJ)": -28.4, "ωB97M-V in C-PCM": -31.4}, "energy_without_thermal_terms_by_ωB97M-V_kJ_per_mol": -96.2, "centre": "Mo6", "centre's_charge": 1.86, "centre's_neighbours": [{"atoms": "Mo6–N5", "group": "NH₂(Mo), which leaves", "length_ang": 2.19, "bond_order": 0.43, "charge": -0.94, "hydrogen_bonds_accepted": 0}, {"atoms": "Mo6–O7", "group": "O", "length_ang": 1.7, "bond_order": 1.76, "charge": -0.58, "hydrogen_bonds_accepted": 0, "angle_from_the_leaving_atom": 89}, {"atoms": "Mo6–O8", "group": "O", "length_ang": 1.698, "bond_order": 1.78, "charge": -0.57, "hydrogen_bonds_accepted": 0, "angle_from_the_leaving_atom": 96}, {"atoms": "Mo6–O9", "group": "OH", "length_ang": 1.906, "bond_order": 0.8, "charge": -0.79, "hydrogen_bonds_accepted": 0, "angle_from_the_leaving_atom": 154}, {"atoms": "Mo6–O11", "group": "OH₂", "length_ang": 2.298, "bond_order": 0.2, "charge": -0.73, "hydrogen_bonds_accepted": 0, "angle_from_the_leaving_atom": 75}, {"atoms": "Mo6–O12", "group": "OH₂", "length_ang": 2.279, "bond_order": 0.23, "charge": -0.76, "hydrogen_bonds_accepted": 0, "angle_from_the_leaving_atom": 78}]}, {"point": "saddle 1", "what": "Between the two ends of its descents, Mo6–N5 breaks.", "unstable_mode_per_cm": "64i", "that_mode_mostly_changes": ["N5–Mo6"], "free_energy_at_25_C_kJ_per_mol": {"ωB97M-V": 1.1, "PBE0-D3(BJ)": -10.8, "r²SCAN-D4": -21.2, "LC-ωPBE-D3(BJ)": -4.9, "ωB97M-V in C-PCM": -1.4}, "energy_without_thermal_terms_by_ωB97M-V_kJ_per_mol": -59.8, "centre": "Mo6", "centre's_charge": 1.94, "centre's_neighbours": [{"atoms": "Mo6–N5", "group": "NH₂(Mo), which leaves", "length_ang": 3.145, "bond_order": 0.05, "charge": -0.94, "hydrogen_bonds_accepted": 0}, {"atoms": "Mo6–O7", "group": "O", "length_ang": 1.71, "bond_order": 1.61, "charge": -0.66, "hydrogen_bonds_accepted": 1, "angle_from_the_leaving_atom": 72}, {"atoms": "Mo6–O8", "group": "O", "length_ang": 1.696, "bond_order": 1.75, "charge": -0.6, "hydrogen_bonds_accepted": 0, "angle_from_the_leaving_atom": 175}, {"atoms": "Mo6–O9", "group": "OH", "length_ang": 1.861, "bond_order": 0.88, "charge": -0.77, "hydrogen_bonds_accepted": 1, "angle_from_the_leaving_atom": 80}, {"atoms": "Mo6–O10", "group": "OH", "length_ang": 1.882, "bond_order": 0.83, "charge": -0.79, "hydrogen_bonds_accepted": 0, "angle_from_the_leaving_atom": 68}]}, {"point": "the products' complex", "molecules": "MoH₈NO₅⁺ + MoHO₄⁻ + H₂O", "free_energy_at_25_C_kJ_per_mol": {"ωB97M-V": -81.8, "PBE0-D3(BJ)": -74.7, "r²SCAN-D4": -93.2, "LC-ωPBE-D3(BJ)": -87.9, "ωB97M-V in C-PCM": -92.3}, "energy_without_thermal_terms_by_ωB97M-V_kJ_per_mol": -156.7, "centre": "Mo6", "centre's_charge": 1.91, "centre's_neighbours": [{"atoms": "Mo6–N5", "group": "NH₃(Mo), which leaves", "length_ang": 3.905, "bond_order": 0, "charge": -0.78, "hydrogen_bonds_accepted": 0}, {"atoms": "Mo6–O7", "group": "O", "length_ang": 1.756, "bond_order": 1.36, "charge": -0.8, "hydrogen_bonds_accepted": 2}, {"atoms": "Mo6–O8", "group": "O", "length_ang": 1.747, "bond_order": 1.41, "charge": -0.78, "hydrogen_bonds_accepted": 1}, {"atoms": "Mo6–O9", "group": "OH", "length_ang": 1.889, "bond_order": 0.8, "charge": -0.84, "hydrogen_bonds_accepted": 0}, {"atoms": "Mo6–O10", "group": "O", "length_ang": 1.726, "bond_order": 1.57, "charge": -0.74, "hydrogen_bonds_accepted": 0}]}], "barrier": {"at_25_C_kJ_per_mol": {"ωB97M-V": 23.7, "PBE0-D3(BJ)": 2.4, "r²SCAN-D4": 6.9, "LC-ωPBE-D3(BJ)": 23.5, "ωB97M-V in C-PCM": 30.0}, "range_over_the_methods_kJ_per_mol": 27.6, "that_range_as_percent_of_ωB97M-V's_barrier": 116, "by_ωB97M-V_it_runs": "from the reactants' complex to saddle 1", "its_parts_by_ωB97M-V_kJ_per_mol": {"energy_in_a_vacuum": -17.3, "the_continuum": 53.7, "zero_point_energy": -12.8, "thermal_enthalpy": -1.5, "minus_T_times_entropy": 1.5}, "the_same_rise_by_the_structures'_B3LYP-D4_kJ_per_mol": 2.5}, "rates": [{"celsius": 25, "barrier_by_ωB97M-V_kJ_per_mol": 23.7, "log10_of_the_rate_per_second_in_pure_water": {"ωB97M-V": 8.6, "PBE0-D3(BJ)": 12.4, "r²SCAN-D4": 11.6, "LC-ωPBE-D3(BJ)": 8.7, "ωB97M-V in C-PCM": 7.5}}, {"celsius": 80, "barrier_by_ωB97M-V_kJ_per_mol": 24.2, "log10_of_the_rate_per_second_in_pure_water": {"ωB97M-V": 9.3, "PBE0-D3(BJ)": 12.4, "r²SCAN-D4": 11.8, "LC-ωPBE-D3(BJ)": 9.3, "ωB97M-V in C-PCM": 8.4}}, {"celsius": 160, "barrier_by_ωB97M-V_kJ_per_mol": 27.6, "log10_of_the_rate_per_second_in_pure_water": {"ωB97M-V": 9.6, "PBE0-D3(BJ)": 11.1, "r²SCAN-D4": 12.0, "LC-ωPBE-D3(BJ)": 10.0, "ωB97M-V in C-PCM": 9.2}}], "net_reaction": {"about": "That bond's reaction with the neutral reagent, between separate molecules in the continuum with no explicit water, each at 1 mol/L but for water, which is pure. The form of [NH2][Mo](=[O])(=[O])[OH] that is used has NH₃(Mo) and O(Mo) in place of the named form's NH₂(Mo) and OH(Mo), since none was found that is clearly lower by ωB97M-V. Against eight measured equilibria, ωB97M-V's net reactions are 28 kJ/mol (109%) too favourable for the four in which HF replaces a borate's OH, and 6 (47%) off on average for the rest.", "smiles": "O + [O]=[Mo](=[O])([OH])[NH][Mo](=[O])(=[O])[OH] >> [NH2][Mo](=[O])(=[O])[OH] + [O]=[Mo](=[O])([OH])[OH]", "free_energy_at_25_C_kJ_per_mol": {"ωB97M-V": -64.9, "PBE0-D3(BJ)": -60.1, "r²SCAN-D4": -68.0, "LC-ωPBE-D3(BJ)": -65.4, "CCSD(T)": -68.4, "ωB97M-V in C-PCM": -64.5}, "energy_without_thermal_terms_by_ωB97M-V_kJ_per_mol": -55.6}, "starts_in_the_search": 11311, "series": ["MO₂(OH)–NHMO₂OH, in which what changes is the element M", "MoO₂(OH)–NHMoO₂OH with each etchant"], "structures_ang": {"the separate cluster": ["O 0.164 -0.481 -2.992", "Mo 0.051 0.493 -1.607", "O 1.577 1.134 -1.212", "O -1.147 1.915 -1.856", "N -0.518 -0.642 -0.127", "Mo -0.017 -0.482 1.750", "O 0.111 1.175 2.108", "O -1.243 -1.191 2.688", "O 1.590 -1.389 2.093", "H -1.884 1.821 -2.487", "H -1.121 -1.439 -0.374", "H 2.438 -0.914 2.017"], "the reactants' complex": ["O 0.841 -3.161 1.906", "Mo 0.936 -1.785 0.877", "O 1.904 -0.601 1.700", "O 1.652 -2.319 -0.611", "N -1.110 -1.309 0.724", "Mo -1.758 0.096 -0.825", "O -1.447 -1.091 -2.001", "O -3.416 -0.014 -0.476", "O -1.660 1.738 -1.788", "O 0.722 1.841 2.251", "O 0.514 0.388 -0.644", "O -1.567 1.449 1.000", "O 1.925 -0.493 -2.653", "H 2.032 -1.286 -2.080", "H -1.422 -0.975 1.644", "H -0.845 1.942 -2.278", "H -2.220 1.284 1.698", "H 1.237 1.018 2.089", "H 1.054 0.209 -1.475", "H 0.856 1.201 -0.239", "H 1.264 2.562 1.894", "H -0.690 1.616 1.464", "H -1.618 -2.189 0.566", "H 2.815 -0.119 -2.742"], "saddle 1": ["O -0.771 -1.761 0.221", "Mo -2.028 -1.136 -0.894", "O -3.442 -2.113 -0.749", "O -1.434 -1.122 -2.518", "N -2.421 0.696 -0.375", "Mo 0.113 1.878 1.064", "O 0.423 1.886 -0.618", "O 1.411 2.658 1.828", "O 0.127 0.152 1.760", "O -1.436 2.869 1.461", "O 1.223 -0.127 -2.420", "O 1.638 -1.912 -0.638", "O 2.787 -0.856 1.417", "H -2.270 1.477 -1.016", "H -3.168 0.908 0.289", "H -0.238 -0.622 1.214", "H 1.974 -0.467 1.802", "H -1.389 3.548 2.159", "H 0.673 -1.958 -0.291", "H 1.042 0.667 -1.874", "H 2.177 -1.529 0.142", "H 1.585 -1.190 -1.375", "H 0.325 -0.444 -2.661", "H 3.101 -1.501 2.070"], "the products' complex": ["O 2.382 -0.658 1.793", "Mo 0.632 -1.390 1.667", "O 0.121 -1.328 3.288", "O 0.865 -3.038 1.328", "N -1.472 -1.578 0.951", "Mo -1.710 1.023 -1.951", "O -1.367 -0.699 -1.932", "O -1.866 1.554 -0.294", "O -0.279 1.946 -2.769", "O -3.165 1.341 -2.824", "O 1.899 1.565 -1.140", "O 0.919 -0.868 -0.489", "O -0.073 0.802 1.528", "H -1.826 -2.515 1.164", "H -2.083 -0.908 1.425", "H 0.577 1.894 -2.268", "H -0.729 1.091 0.830", "H -1.591 -1.426 -0.060", "H 1.914 2.189 -0.396", "H 2.799 1.579 -1.504", "H 1.321 0.021 -0.677", "H 0.145 -0.935 -1.103", "H 3.009 -0.796 1.062", "H -0.423 1.131 2.371"]}, "run_times": ["search by a learned potential (OrbMol-v2) plus a model of solvation (24 atoms): 443 s on 32 vCPUs (AMD EPYC).", "convergence of saddles, with the descents to their ends, by B3LYP-D4 in C-PCM water, in PySCF, 2 runs (24 atoms): 514 to 951 s each on 8 vCPUs (AMD EPYC).", "relaxation of the lowest candidates by B3LYP-D4 in C-PCM water, in PySCF, 6 runs (12 to 24 atoms): 120 to 627 s each on 8 vCPUs (AMD EPYC, Intel Xeon).", "search by a learned potential (OrbMol-v2) plus a model of solvation, 7 runs (8 to 24 atoms): 18 to 649 s each on 16 vCPUs (AMD EPYC, Intel Xeon).", "vibrations by B3LYP-D4 in C-PCM water, in PySCF, 5 runs (12 to 24 atoms): 234 to 1,682 s each on 16 vCPUs (AMD EPYC).", "def2-TZVPD single points in PySCF, in four functionals in SMD water, and in ωB97M-V also in C-PCM and a vacuum, 6 runs (24 atoms): 796 to 970 s each on 8 vCPUs (AMD EPYC, Intel Xeon).", "relaxation of the lowest candidates by B3LYP-D4 in C-PCM water, in PySCF, 4 runs (3 to 12 atoms): 17 to 133 s each on 4 vCPUs (AMD EPYC).", "vibrations by B3LYP-D4 in C-PCM water, in PySCF, 4 runs (3 to 12 atoms): 7 to 235 s each on 4 vCPUs (AMD EPYC, Intel Xeon).", "search by a learned potential (OrbMol-v2) plus a model of solvation, 3 runs (3 to 8 atoms): 10 to 157 s each on 4 vCPUs (AMD EPYC).", "def2-TZVPD single points in PySCF, in four functionals in SMD water, and in ωB97M-V also in C-PCM and a vacuum, 5 runs (3 to 12 atoms): 18 to 563 s each on 4 vCPUs (AMD EPYC, Intel Xeon)."]}